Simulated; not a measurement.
{"property": "capture of carriers at a defect's level", "host": "α-quartz SiO₂", "formula": "SiO2", "space_group": "P3_221", "defect": "a vacancy of Si next to an interstitial H", "symbol": "v_Si–H_i", "level": "(-2/-3)", "method": "Every value is calculated by DFT, and not measured, in our plane-wave PAW DFT code. Each is under its method's name: the screened hybrid HSE06; DD-r²SCAN, which is r²SCAN with a share of 1/ε∞ = 0.417 of unscreened exact exchange; the middle-range hybrid HISS; or plain r²SCAN, whose gap is too narrow. The cell has 144 sites, on r²SCAN's lattice, with one mean-value k-point and smooth cutoffs centred on 510 eV (HSE06 and HISS) and 540 eV (DD-r²SCAN and r²SCAN). Each charge's start came from a search of many sites, shapes and spins in r²SCAN and HSE06, on an earlier build. HSE06 relaxed those starts. To find two states that a downhill path joins, one charge's structure is then given the other charge and relaxed. Each method relaxed both states at those spins, and followed each along the line through the minima, with closed shells kept unpolarised. Lower electronic states were searched for at both minima's structures, and not at the other points. The points take a looser SCF tolerance than the default, which moved a test's energy by under 0.2 meV. Where the carrier leaves its orbital on the defect, the difference of the two curves is extended as a straight line. Levels have Kumagai and Oba's correction (Phys. Rev. B 89, 195205), and count from that method's own band edges. The ions beyond the cell are added, as a second vibration that a point charge displaces, to the relaxation energies, Huang–Rhys factors, light, barriers and cross-sections. Cross-sections follow Alkauskas, Yan and Van de Walle (Phys. Rev. B 90, 075202), on each method's anharmonic curves. All take HSE06's electron–phonon coupling with the bands within 26 meV of the edge, uncorrected for the cell's charge, and a point charge's Sommerfeld factor at HSE06's harmonic mean mass. That analysis is by our own code. There is no spin–orbit coupling, dispersion term, vibrational entropy or narrowing of the gap by vibrations.", "lab_check": {"result": "This kind missed most of the marks that were set before it was compared with measurements. Only its levels passed. The figures are HSE06's, mostly for Si, Ge and GaN, and no gate oxide or silicon nitride was checked.", "levels": "Passed in HSE06 and DD-r²SCAN, and missed in the other two. 55 of 57 were found, and missed by 0.13 eV on average (10% of the gap), and by up to 0.67. DD-r²SCAN's missed by 0.13, HISS's by 0.18 and r²SCAN's by 0.28. Differences within a host missed by 0.14 eV, which is 90% of their mean size, though those over 0.2 eV had the right sign in 93% of pairs. The only three in oxides (Ga₂O₃ and ZnO) were all about 0.4 eV too shallow (34 to 71% of their depth). HSE06's gaps of GaN and AlN are 8% too narrow, and the other hybrids' 5 to 16% too wide. Oxides' gaps may be further off.", "relaxation_energies": "Missed. 20 were too large by 0.17 eV on average (53% of the measured mean), as an offset and not a factor, and the other hybrids' were larger still. In GaN about 0.07 eV of that comes from how the measured ones are defined. Changes within a host were good to 28%, and those over 0.1 eV had the right sign in 96% of pairs. Ten phonon energies were 37% too low, largely as they leave out the ions beyond the cell.", "light": "Missed. All 16 energies were too low, by 0.45 eV on average (17%; DD-r²SCAN's missed by 12% and HISS's by 11%) and by up to 1.3 in ZnO, though changes over 0.2 eV within a host all had the right sign. Ten widths in GaN were within 11% on average, but their order was unreliable.", "cross_sections": "Missed badly. 30 of 44 got a value. The 16 that release under three times their relaxation energy were off by a median factor of 10, and by up to 10⁵. The other 14 were off by a median factor of about 6,000, and by up to 10¹⁰ or more, nearly all too low, as were all 7 at attractive centres.", "barriers": "Missed. The cross-sections' own had a value for only 11, which missed by 0.02 eV on average, or as much as their size. Of the 16 classical barriers on the curves, 8 were under 0.1 eV, and the rest were 0.12 to 2.3 eV. So a high barrier or a small cross-section here doesn't show that the real capture is slow."}, "known_error": "A random sample, of 69 levels of 25 defects, was repeated in HSE06 in a cell about twice as large, at one k-point. In gaps over 2 eV the levels moved by 0.3% of the gap on average, the relaxation energies by 1.5% of their mean and the barriers by 5% of theirs. In narrower gaps those were 1.3%, 7% and 27%, the last mostly in a few cases. Cross-sections typically moved under twofold, but at worst by over 10⁵ (in Ge). By the later, fuller set of those repeats, about one in nine distances between the minima, and one in seven Huang–Rhys factors, moved by 10% or more. Searching 26 crossings in all coordinates changed their barriers by about 20% of their mean, and lowered 5 by over 0.1 eV. In a small cell, VASP's HSE06 repeated 172 sums of the two relaxation energies to 0.3% of their mean in the wider gaps, and to 0.5% in the narrower. In one more it ended in another electronic state, and was 55% higher. A barrier that rests on an extended curve is rough. Searching 61 defects again, with three times the random moves, found a lower state at 7 of their 183 stable charges (4%).", "definitions": "Q is the mass-weighted distance along the straight line from the higher charge's minimum (x = 0) to the lower's (x = 1). A charge's relaxation energy is its energy at the other's structure above its own minimum. Its phonon energy is from the cell's curvature along Q about that minimum, and its Huang–Rhys factor counts the phonons in its relaxation. A barrier on the curves is the least classical energy at which the two states meet, with the carrier at its band's edge. Tunnelling or a crossing off the line can make a real activation energy far lower, and a repulsive centre's field adds to it. Marcus's is (released − λ)²/4λ, for the mean relaxation energy λ, where the two are within twofold. A capture is inverted if it releases more than the final charge's relaxation energy. Light's energies are vertical ones, between the level and that band's edge. They're given where they lie in the gap and both charges keep the carrier on the defect, and don't show that it glows. A width is at half height, for a Gaussian. It takes one vibration along the line for all those in the cell, and so is narrower than they would give wherever soft and stiff ones both take part. A cross-section is for direct capture by many phonons alone, into one final structure, and is the coefficient over √(3kT/m), with the density-of-states mass. It leaves out capture through excited or hydrogen-like states, other vibrations, Auger capture and light, so a real one can be far larger. The carrier is taken to be in its band, though many oxides trap holes by themselves. A host's atom between the sites, with an empty site beside it, has sometimes just swung aside by about 1 Å, with its bonds whole. A small v is a vacancy.", "notes_with_values_in_HSE06_unless_they_name_another_method": ["Some of these results are doubtful; see the notes after them."], "band_gap_eV": {"HSE06": 7.82, "DD-r²SCAN": 10.58, "HISS": 8.97, "r²SCAN": 6.61}, "level_above_valence_band_eV": {"HSE06": 4.2, "DD-r²SCAN": 6.16, "HISS": 4.97, "r²SCAN": 3.32}, "distance_between_the_minima_u½Å": {"HSE06": 2.36, "DD-r²SCAN": 2.44, "HISS": 2.43, "r²SCAN": 1.9}, "longest_move_of_an_atom_Å": {"HSE06": 0.24, "DD-r²SCAN": 0.26, "HISS": 0.25, "r²SCAN": 0.2}, "part_of_each_relaxation_energy_from_ions_beyond_the_cell_eV": 0.33, "states": [{"charge": -2, "net_spin_μB": 1, "structure_in_HSE06": "One Si lies between the sites, with 4 O at 1.60 to 1.62 Å. One O lies between the sites, with 2 Si at 1.60 to 1.63 Å. One O lies between the sites, with 2 Si at 1.58 to 1.83 Å. One H lies between the sites, with 1 O at 1.06 Å. A 4-fold site of Si is empty, 1.63 Å from the Si, 2.41 Å from the O and 5.16 Å from the O. A 4-fold site of Si is empty, 2.83 Å from the Si, 2.47 Å from the O and 2.66 Å from the O. A 2-fold site of O is empty, 1.71 Å from the Si, 1.11 Å from the O and 3.73 Å from the O.", "relaxation_energy_eV": {"HSE06": 1.2, "DD-r²SCAN": 1.44, "HISS": 1.43, "r²SCAN": 0.8}, "phonon_energy_meV": {"HSE06": 38, "DD-r²SCAN": 38, "HISS": 38, "r²SCAN": 33}, "Huang_Rhys_factor": {"HSE06": 26.0, "DD-r²SCAN": 32.0, "HISS": 31.0, "r²SCAN": 17.0}}, {"charge": -3, "net_spin_μB": 0, "structure_in_HSE06": "One Si lies between the sites, with 4 O at 1.60 to 1.63 Å. One O lies between the sites, with 2 Si at 1.60 to 1.62 Å. One O lies between the sites, with 2 Si at 1.58 to 1.83 Å. One H lies between the sites, with 1 O at 1.05 Å. A 4-fold site of Si is empty, 1.65 Å from the Si, 2.41 Å from the O and 5.15 Å from the O. A 4-fold site of Si is empty, 2.82 Å from the Si, 2.48 Å from the O and 2.65 Å from the O. A 2-fold site of O is empty, 1.72 Å from the Si, 1.11 Å from the O and 3.72 Å from the O.", "relaxation_energy_eV": {"HSE06": 1.41, "DD-r²SCAN": 1.47, "HISS": 1.47, "r²SCAN": 1.03}, "phonon_energy_meV": {"HSE06": 42, "DD-r²SCAN": 41, "HISS": 41, "r²SCAN": 41}, "Huang_Rhys_factor": {"HSE06": 29.0, "DD-r²SCAN": 30.0, "HISS": 30.0, "r²SCAN": 20.0}}], "electron_capture": {"reaction": "v_Si–H_i(-2) + e⁻ → v_Si–H_i(-3)", "centre": "repulsive", "energy_released_eV": {"HSE06": 3.63, "DD-r²SCAN": 4.42, "HISS": 4.0, "r²SCAN": 3.29}, "Marcus's_barrier_eV": {"HSE06": 1.03, "DD-r²SCAN": 1.51, "HISS": 1.12, "r²SCAN": 1.55}, "emitted_light_eV": {"HSE06": 2.22, "DD-r²SCAN": 2.95, "HISS": 2.53, "r²SCAN": 2.26}, "its_width_at_0_K_eV": {"HSE06": 0.68, "DD-r²SCAN": 0.69, "HISS": 0.69, "r²SCAN": 0.64}, "absorbed_light_that_frees_the_carrier_eV": {"HSE06": 4.83, "DD-r²SCAN": 5.86, "HISS": 5.43, "r²SCAN": 4.08}, "doubts_on_the_cross_section": "A point charge overstates the repulsion of so heavy or weakly screened a carrier.", "direct_multiphonon_cross_section_at_300_K_cm²": {"HSE06": "under 1e-24", "DD-r²SCAN": "under 1e-24", "HISS": "under 1e-24", "r²SCAN": "under 1e-24"}, "in_HSE06": {"coupling_eV_per_u½Å": 0.012, "coupling_taken_at": "v_Si–H_i(-3)", "Sommerfeld_factor_at_300_K": 1.3e-08}}, "hole_capture": {"reaction": "v_Si–H_i(-3) + h⁺ → v_Si–H_i(-2)", "centre": "attractive", "energy_released_eV": {"HSE06": 4.2, "DD-r²SCAN": 6.16, "HISS": 4.97, "r²SCAN": 3.32}, "barrier_rests_on_an_extended_curve_in": "DD-r²SCAN and HISS", "barrier_on_the_curves_eV": {"HSE06": "not found, as too few points count", "DD-r²SCAN": "over 2.5", "r²SCAN": "not found, as the level stops moving"}, "Marcus's_barrier_eV": {"HSE06": 1.6, "DD-r²SCAN": "over 2.5", "HISS": 2.14, "r²SCAN": 1.59}, "emitted_light_eV": {"HSE06": 2.99, "DD-r²SCAN": 4.72, "HISS": 3.54, "r²SCAN": 2.52}, "its_width_at_0_K_eV": {"HSE06": 0.57, "DD-r²SCAN": 0.68, "HISS": 0.68, "r²SCAN": 0.54}, "absorbed_light_that_frees_the_carrier_eV": {"HSE06": 5.61, "DD-r²SCAN": 7.63, "HISS": 6.44, "r²SCAN": 4.35}, "no_cross_section": "No usable electron–phonon coupling was obtained."}, "agreement_between_methods": {"the_level_lies": {"in the gap's upper half": "HSE06, DD-r²SCAN, HISS and r²SCAN"}, "the_lower_barrier_on_the_curves_is": {"the electron's": "DD-r²SCAN and HISS"}, "the_electron's_capture_is": {"inverted": "HSE06, DD-r²SCAN, HISS and r²SCAN"}, "the_hole's_capture_is": {"inverted": "HSE06, DD-r²SCAN, HISS and r²SCAN"}, "range_of_λ_among_the_hybrids_as_percent_of_its_mean": 11}, "atoms_in_HSE06": {"orbital_that_takes_the_carrier": "By Löwdin's projections at x = 0.5 and one k-point, which can make like atoms differ, it has 85% on O8 (mostly p), and 1% on the half of the atoms that is furthest from the defect.", "bonds_and_near_distances_that_change_most_Å_from_-2_to_-3": ["O8–Si4 1.655 → 1.533", "Si4–O10 1.601 → 1.665", "O9–Si4 1.606 → 1.666", "Si4–O11 1.597 → 1.650", "O5–O8 3.055 → 3.107", "O6–O3 2.981 → 2.932", "O8–O7 2.890 → 2.845", "Si5–O11 1.622 → 1.586", "O4–H1 1.400 → 1.429"], "columns": "atom | place at x = 0, in Å from the defect's middle | move to x = 1, in Å | moments at x = 0 and 1, in μB | Bader charges likewise", "nearest_atoms": ["O1 | 0.52 -0.35 0.42 | 0.00 -0.01 0.00 | 0.00 0.00 | -1.67 -1.67", "O2 | 1.36 1.71 -1.27 | 0.00 -0.02 -0.01 | 0.00 0.00 | -1.65 -1.65", "H1 | -1.31 0.79 -2.02 | 0.00 0.02 0.01 | 0.00 0.00 | 0.69 0.69", "Si1 | -0.80 -0.81 1.20 | -0.01 0.00 -0.01 | 0.00 0.00 | 3.35 3.35", "O3 | -1.65 1.77 -1.81 | -0.01 0.00 0.01 | 0.00 0.00 | -1.54 -1.54", "Si2 | 1.55 0.85 0.04 | 0.00 -0.01 0.00 | 0.00 0.00 | 3.33 3.33", "O4 | -1.04 -0.53 -2.42 | 0.01 0.00 -0.02 | 0.00 0.00 | -1.59 -1.60", "O5 | -0.83 -2.43 1.30 | -0.08 0.01 -0.05 | 0.01 0.00 | -1.67 -1.68", "O6 | -2.05 -0.23 0.36 | 0.01 0.01 -0.05 | 0.00 0.00 | -1.67 -1.67", "O7 | -0.96 -0.33 2.74 | -0.09 0.06 -0.05 | 0.01 0.00 | -1.68 -1.68", "Si3 | 2.25 2.39 -2.72 | 0.01 -0.01 0.01 | 0.00 0.00 | 3.35 3.35", "Si4 | 1.45 -3.64 4.18 | -0.06 0.21 -0.03 | 0.05 0.00 | 3.33 3.30", "O10 | 0.30 -4.16 5.17 | 0.09 -0.04 0.07 | 0.01 0.00 | -1.68 -1.68", "O11 | 2.83 -3.45 4.95 | 0.02 -0.03 -0.05 | 0.03 0.00 | -1.67 -1.69", "Si5 | 3.82 -3.99 6.12 | -0.03 -0.02 -0.05 | 0.00 0.00 | 3.35 3.35"]}, "curves_in_HSE06": {"columns": "x | Q in u½Å | the cell's energy in eV above its own minimum, of v_Si–H_i(-2) | of v_Si–H_i(-3). Brackets mark a point that the curve leaves out, as one charge's electrons are changing their state there or before it, and a dash one that wasn't obtained.", "points": ["-1.73 | -4.09 | 2.594 | 6.796", "-1.25 | -2.95 | 1.390 | 4.842", "-0.80 | -1.90 | 0.589 | 3.249", "-0.38 | -0.89 | 0.133 | 1.975", "0.00 | 0.00 | 0.000 | 1.079", "0.25 | 0.59 | 0.061 | 0.620", "0.50 | 1.18 | 0.249 | 0.281", "0.75 | 1.77 | 0.542 | 0.071", "1.00 | 2.36 | 0.871 | 0.000", "1.35 | 3.19 | 1.390 | 0.144", "1.72 | 4.05 | (2.010) | 0.601", "2.09 | 4.94 | – | 1.393", "2.50 | 5.90 | – | 2.583"]}, "host_crystal": {"primitive_cell_Å": ["4.9192 0.0000 0.0000", "-2.4596 4.2602 0.0000", "0.0000 0.0000 5.4160"], "supercell_matrix": [[-2, 1, 0], [-2, -3, 0], [2, 1, 2]], "nearest_image_Å": 13, "means_over_directions_in_r²SCAN": {"optical_permittivity": 2.4, "static_permittivity": 4.5, "mean_longitudinal_optical_phonon_meV": 124}, "masses_of_one_band_and_valley_in_HSE06": {"electron": {"density_of_states": 0.49, "harmonic_mean": 0.49}, "hole": {"density_of_states": 4.2, "harmonic_mean": 3.0}}}, "notes_on_the_results": {"notes_with_values_in_HSE06_unless_they_name_another_method": ["This v_Si–H_i(-2) lies 0.33 eV above the lowest that was found at that charge, and so is metastable. The level between the two charges' lowest states is at 4.52 eV from the valence band's edge.", "v_Si–H_i(-2) is never the lowest charge (a negative U), by at least 0.01 eV: -1 and -3 are equal at 4.53 eV from the valence band's edge.", "In HSE06, DD-r²SCAN, HISS and r²SCAN the charge correction of v_Si–H_i(-3) is large or fits poorly, so the level is less sure.", "In r²SCAN the level stops moving along the line before it reaches the valence band. An excited state, which an extended curve may follow, or other motions could still take it there, so this doesn't show that holes are captured slowly.", "A level that involves a strongly relaxed state can depend on the cell. "]}, "run_times": ["HSE06 relaxation and search for lower electronic states in our DFT code, 4 runs (144 atoms): 19 to 55 s each on one H100.", "HSE06 in our DFT code: both charges' relaxations, the points of both curves, and the searches for lower electronic states (144 atoms): 171 s on one H100.", "HSE06 relaxation of the perfect supercell, and band edges in the primitive cell, in our DFT code (144 atoms): 15 s on one H200.", "HSE06 electron–phonon couplings with the band edges in our DFT code (144 atoms): 128 s on one H100.", "DD-r²SCAN in our DFT code: both charges' relaxations, the points of both curves, and the searches for lower electronic states (144 atoms): 248 s on one H100.", "DD-r²SCAN relaxation of the perfect supercell, and band edges in the primitive cell, in our DFT code (144 atoms): 14 s on one H200.", "HISS in our DFT code: both charges' relaxations, the points of both curves, and the searches for lower electronic states (144 atoms): 222 s on one H100.", "HISS relaxation of the perfect supercell, and band edges in the primitive cell, in our DFT code (144 atoms): 24 s on one H200.", "r²SCAN in our DFT code: both charges' relaxations, the points of both curves, and the searches for lower electronic states (144 atoms): 787 s on 32 vCPUs (AMD EPYC 9755).", "r²SCAN relaxation of the perfect supercell, and band edges in the primitive cell, in our DFT code (144 atoms): 10 s on 32 vCPUs (AMD EPYC)."]}